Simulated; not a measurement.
{"formula": "Cs2Ni3Se4", "space_group": "Fmmm", "property": "refractive index and optical absorption", "method": {"name": "r²SCAN+rVV10 by independent particles, moved to HSE06's gap, without excitons, local fields, phonons or spin–orbit coupling", "program": "dft"}, "notes": ["The onsets share the error of HSE06's gap. In our tests on eight compounds of Cr, Fe, Co or Ni without moments, HSE06's gap was always wider than the measured one, by 0.5 to 2.3 eV, about as much as it lay above plain r²SCAN's.", "Coordinates of k are in the reciprocal axes of the conventional cell."], "caution": "Some of these results are doubtful; see the notes after them.", "values": {"refractive_index_at_long_wavelengths": 2.52, "electronic_permittivity": 6.37, "refractive_index_at_589_nm": 2.86, "refractive_index_at_589_nm_by_polarisation": {"along a": 2.9, "along b": 2.9, "along c": 2.77}, "birefringence_at_long_wavelengths": 0.161, "birefringence_at_589_nm": 0.138, "abbe_number": null, "onset_of_direct_absorption_at_1_per_μm_eV": 2.41, "onset_above_band_gap_eV": 0.46, "onset_of_direct_absorption_at_10_per_μm_eV": 2.64, "direct_absorption_at_589_nm_per_μm": 0, "efficiency_of_an_ideal_solar_cell_0.5_μm_thick_by_direct_absorption_percent": 11.6}, "structure": {"cell": {"a": 6.156, "b": 10.51, "c": 14.463}, "sites": [["Cs", "8i", 0, 0, 0.34], ["Ni", "4a", 0, 0, 0], ["Ni", "8e", 0.25, 0.25, 0], ["Se", "16m", 0, 0.1676, 0.1046]], "relaxed_in": "r²SCAN+rVV10", "starting_structure": "a calculated one from the Materials Project"}, "ground_state": {"method": "r²SCAN+rVV10", "program": "dft", "energy_above_hull_meV_per_atom": 0, "magnetic_order": "none"}, "notes_on_the_results": {"notes": ["The shift to HSE06's gap, of 1.27 eV, is probably set by d or f levels. It would then be false for the other transitions, and this spectrum far from the real one.", "Every transition is moved up by 1.27 eV, which makes the least direct gap 2.31 eV, as in HSE06. The band gap in HSE06 is 1.95 eV, and without phonons nothing is absorbed between the two.", "The transition across r²SCAN+rVV10's least direct gap, at a point near k = (0.26, 0.78, 0.99), is weak: its Kane energy 2|p|²/m is 0.01 eV, as a mean over polarisations (0.00 along a, 0.00 along b and 0.03 along c). No transition at that point up to 3.0 eV higher has a mean Kane energy of 1 eV.", "Some polarisation reaches 1 per μm at 2.34 eV, and at 2.96 eV all of them do, a spread of 0.62 eV. By axis, it is first reached at 2.96 eV along a, 2.95 eV along b and 2.34 eV along c.", "Up to 9 eV, the mean ε₂, smoothed, has 6 peaks, of which the lowest in energy and the most prominent are 10 at 3.2 eV, 7.2 at 5.3 eV, 5.8 at 6.2 eV and 6.0 at 7.4 eV.", "The mean index rises by 0.5329 from 656 to 486 nm, for an Abbe number of 3.5, which doesn't count, since the crystal absorbs at or near those wavelengths.", "Sunlight (AM1.5G) offers 15.8 mA/cm² above the band gap of 1.95 eV, of which a film 500 nm thick on a mirror, with no reflection at its front, absorbs 7.7 by direct transitions. With only the radiative loss of a perfect absorber with that gap, a film's efficiency would be 11.6%. With so indirect a gap a real film also absorbs with a phonon's help, as silicon does, and could be far more efficient. That is as uncertain as the absorption near the edge.", "The shift exceeds the gap that it corrects, so the strength of the absorption near the edge is uncertain.", "The remaining notes are on the crystal's structure and ground state.", "At its size, the gap in r²SCAN+rVV10 is typically 20 to 40% too narrow, by our tests, and can be under half the real one."], "on_the_method": {"known_error": "In our test on pyrite, in which so large a shift was set by d levels, this method put the edge of absorption over 1 eV too high."}}, "run_times": {"this_property": ["HSE06 single point with band energies (9 atoms, 63 k-points, bands at 9 k-points): 35 s on 16 vCPUs (AMD EPYC).", "r²SCAN+rVV10 single point with independent-particle optics, 2 runs (9 atoms, 135 k-points): 34 s (1 k-point for the optics, 30 empty bands) and 5.0 min (58 empty bands) on 4 vCPUs (AMD EPYC).", "Together these used 31 vCPU-minutes."]}}